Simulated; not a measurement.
{"formula": "Sc8C3As2", "space_group": "C2/m", "property": "orbital make-up of the electronic states", "method": {"name": "r²SCAN, with Löwdin's projections of the states", "program": "our DFT code", "known_error": "In our tests on 61 crystals, our DFT code and VASP agreed within 0.05 eV on a centre and 1 point on a share nine times in ten, but another choice of orbitals often changes a share by 10 to 60% of itself, and typically moves a centre by 0.1 eV, or by 0.3 for an early metal's d and 0.7 for a metal's p."}, "notes": ["Our DFT code projects the states on free atoms' orbitals, made orthogonal by Löwdin's method, and our own script averages over energy, so counts and shares are approximate.", "A shell's centre is the mean energy of the middle 80% of its filled states, over all its element's atoms, and its marks are the means around their 10% and 90% points. Its count includes its share of the bonds, so a formally empty shell has one too.", "Energies are from the Fermi level, and states are counted down to −17 eV. A shell may have gaps between its marks, so its centre is a mean and needn't be a level. Weight in a distant band can pull a mark far out, and the centre too.", "Densities of states are of both spins, and are converged to about 5%, except beside narrow peaks and in dips. Those at the Fermi level are averaged over about 0.1 eV, so beside a steep edge they take in its tail.", "The rest of the states lies in shells that aren't named, such as most elements' outer s, or in no orbital, as between the atoms. Most metals' empty p shells aren't projected on, so their neighbours' counts and shares take in part of that weight.", "The d shell of Sc is wide enough to take in part of the neighbours' states, so its weight in the filled states and at the Fermi level can be too high."], "caution": "The crystal's structure or ground state is in some doubt; see the notes after the results.", "structure": {"cell": {"a": 13.152, "b": 6.803, "c": 5.887, "beta": 107.75}, "sites": [["Sc", "4i", 0.0931, 0, 0.3998], ["Sc", "4i", 0.4073, 0, 0.5998], ["Sc", "8j", 0.1004, 0.2367, 0.8937], ["C", "2a", 0, 0, 0], ["C", "4h", 0, 0.2547, 0.5], ["As", "4i", 0.2562, 0, 0.82]], "relaxed_in": "r²SCAN", "starting_structure": "a calculated one from the Alexandria database"}, "values": {"filled_shells": {"Sc 3d": {"electrons_per_atom": 1.8, "centre_eV": -2.21, "lower_mark_eV": null, "upper_mark_eV": -0.2}, "C 2p": {"electrons_per_atom": 3.5, "centre_eV": -2.7, "lower_mark_eV": -4.0, "upper_mark_eV": -2.1}, "As 4s": {"electrons_per_atom": 1.6, "centre_eV": -11.32, "lower_mark_eV": -11.6, "upper_mark_eV": -10.1}, "As 4p": {"electrons_per_atom": 4.2, "centre_eV": -3.21, "lower_mark_eV": -4.3, "upper_mark_eV": -2.2}}, "states_at_the_fermi_level_per_eV_per_atom": 0.59, "mean_states_per_eV_per_atom_in_ranges_from_the_fermi_level": {"−1.5 to 0 eV": 0.31, "−0.3 to 0 eV": 0.57, "0 to 0.3 eV": 0.76, "0 to 1.5 eV": 0.81}, "shares_at_the_fermi_level_percent": {"Sc 3d": 86, "C 2p": 2, "As 4p": 2, "the rest": 10}, "states_at_the_fermi_level_per_eV_per_atom_of_its_element": {"Sc 3d": 0.83, "C 2p": 0.05, "As 4s": 0.008, "As 4p": 0.073}}, "ground_state": {"method": "r²SCAN", "program": "our DFT code", "energy_above_hull_meV_per_atom": 109, "magnetic_order": "ferromagnetic", "kind_of_order_is_decided_in_this_method": false}, "notes_on_the_results": {"notes": ["Part of Sc 3d lies far down, among the s bands, which pull its lower mark down to −6.8 eV, so that isn't given as a value.", "Within 1.5 eV of the Fermi level the density of states, per eV and atom and averaged over about 0.1 eV, is highest (0.96) at the upper end of that range. Within 1.5 eV of the Fermi level it is lowest (0.004) at the lower end of that range.", "The remaining notes are on the crystal's structure and ground state.", "The magnetic order is undecided, since a rougher run with opposed spins, which are slight within the atomic spheres, ended near or below parallel spins and wasn't followed up. DFT often gives a metal weak moments that the real one lacks, so this one's may not be real."]}, "run_times": {"this_property": ["Our DFT code, r²SCAN single point with density of states (13 atoms, 252 k-points, 1,452-point k-mesh for the density of states, spin-polarised): 3.5 min on 16 vCPUs (Intel Xeon)."]}}